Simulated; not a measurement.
{"formula": "Tl2SeO4", "space_group": "Pnma", "property": "band gap", "method": {"name": "HSE06, without phonons or spin–orbit coupling, but for the values that name the coupling", "program": "dft", "known_error": "In our tests on 56 compounds of Tl, Pb or Bi, HSE06 without spin–orbit coupling missed the measured gap by 0.5 eV on average, and was usually too wide."}, "notes": ["HSE06's band edges were sought on its k-mesh, at points where the ground state's bands lie at or near their edges, and where its own levels pointed to a narrower gap. So a place that symmetry doesn't fix is usually taken from those bands, and is only rough.", "The change that spin–orbit coupling makes to the gap is from HSE06 made self-consistent with it.", "HSE06's band edges weren't searched for again with the coupling, so its gap with that may really be narrower.", "In our tests on 16 gaps under 4 eV, HSE06 with the coupling was 0.2 eV narrower than measured on average, and it can be 1 eV narrower in an ionic crystal.", "Coordinates of k are in the reciprocal axes of the conventional cell."], "caution": "The crystal's structure or ground state is in some doubt; see the notes after the results.", "values": {"band_gap_eV": 4.56, "gap_type": "indirect", "valence_top_at": "near k = (0.36, 0, 0)", "conduction_bottom_at": "near k = (0.5, 0.33, 0)", "least_direct_gap_eV": 4.6, "least_direct_gap_at": "near k = (0.36, 0, 0)", "band_gap_with_spin_orbit_eV": 4.37, "least_direct_gap_with_spin_orbit_eV": 4.44}, "structure": {"cell": {"a": 8.008, "b": 5.873, "c": 11.26}, "sites": [["Tl", "4c", 0.0156, 0.25, 0.2226], ["Tl", "4c", 0.3251, 0.25, 0.9184], ["Se", "4c", 0.2932, 0.25, 0.5712], ["O", "4c", 0.2541, 0.25, 0.4265], ["O", "4c", 0.4951, 0.25, 0.5986], ["O", "8d", 0.2074, 0.0176, 0.6275]], "relaxed_in": "r²SCAN", "starting_structure": "a calculated one from the Materials Project"}, "ground_state": {"method": "r²SCAN", "program": "dft", "energy_above_hull_meV_per_atom": 0, "band_gap_eV": 3.82, "band_gap_with_spin_orbit_eV": 3.63, "magnetic_order": "none"}, "notes_on_the_results": {"notes": ["The remaining notes are on the crystal's structure and ground state.", "The ground state's band edges weren't searched for again with spin–orbit coupling, so its gap with that may be too wide."]}, "run_times": {"this_property": ["HSE06 single point with band energies, 2 runs (28 atoms): 18 s (8 k-points, bands at 2 k-points) and 37 s (18 k-points, bands at 8 k-points) on 16 vCPUs (AMD EPYC).", "HSE06+SOC single point with band energies (28 atoms, 8 k-points, bands at 2 k-points): 95 s on 32 vCPUs (AMD EPYC).", "Together these used 65 vCPU-minutes."]}}